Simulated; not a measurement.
{"formula": "WOCl4", "space_group": "I4", "property": "orbital make-up of the electronic states", "method": {"name": "r²SCAN+rVV10, with Löwdin's projections of the states", "program": "our DFT code", "known_error": "In our tests on 61 crystals, our DFT code and VASP agreed within 0.05 eV on a centre and 1 point on a share nine times in ten, but another choice of orbitals often changes a share by 10 to 60% of itself, and typically moves a centre by 0.1 eV, or by 0.3 for an early metal's d and 0.7 for a metal's p."}, "notes": ["Our DFT code projects the states on free atoms' orbitals, made orthogonal by Löwdin's method, and our own script averages over energy, so counts and shares are approximate.", "A shell's centre is the mean energy of the middle 80% of its filled states, over all its element's atoms, and its marks are the means around their 10% and 90% points. Its count includes its share of the bonds, so a formally empty shell has one too.", "What a shell has below the lowest energy that is counted, as in the 2s bands of N, O and F, is left out, so its count can be short.", "Energies are from the valence-band top, and states are counted down to −12 eV. A shell may have gaps between its marks, so its centre is a mean and needn't be a level. Weight in a distant band can pull a mark far out, and the centre too.", "The shares of the highest filled and the lowest empty state are means over any states that are degenerate with them. Those within 0.3 eV can differ, since a flatter band nearby can outweigh that state.", "The rest of the states lies in shells that aren't named, such as most elements' outer s, or in no orbital, as between the atoms. Most metals' empty p shells aren't projected on, so their neighbours' counts and shares take in part of that weight.", "These states are calculated without spin–orbit coupling, which would split W 5d.", "The remaining notes are on the crystal's structure and ground state.", "The gap of a halide in r²SCAN+rVV10 is typically 25 to 35% too narrow, by our tests."], "caution": "The crystal's structure or ground state is in some doubt; see the notes after the results.", "values": {"filled_shells": {"W 5d": {"electrons_per_atom": 3.5, "centre_eV": -3.84, "lower_mark_eV": -5.4, "upper_mark_eV": -2.1}, "O 2p": {"electrons_per_atom": 4.6, "centre_eV": -3.82, "lower_mark_eV": -6.1, "upper_mark_eV": -0.9}, "Cl 3p": {"electrons_per_atom": 5.2, "centre_eV": -1.56, "lower_mark_eV": -3.9, "upper_mark_eV": -0.2}}, "shares_within_0.3_eV_of_the_valence_band_top_percent": {"Cl 3p": 98, "O 2p": 2}, "shares_within_0.3_eV_of_the_conduction_band_bottom_percent": {"W 5d": 61, "Cl 3p": 36, "O 2p": 1, "the rest": 2}, "shares_of_the_highest_filled_state_percent": {"Cl 3p": 100}, "shares_of_the_lowest_empty_state_percent": {"W 5d": 65, "Cl 3p": 32, "the rest": 3}}, "structure": {"cell": {"a": 8.429, "c": 3.901}, "sites": [["W", "2a", 0, 0, 0], ["O", "2a", 0, 0, 0.4438], ["Cl", "8c", 0.0705, 0.7396, 0.9256]], "relaxed_in": "r²SCAN+rVV10", "starting_structure": "a measured one from the Crystallography Open Database"}, "ground_state": {"method": "r²SCAN+rVV10", "program": "our DFT code", "energy_above_hull_meV_per_atom": 0, "magnetic_order": "none"}, "notes_on_the_results": {"notes": ["The remaining notes are on the crystal's structure and ground state.", "Learned potentials relaxed some other structures of this formula and put them higher, and DFT didn't calculate them, so one may still be lower."]}, "run_times": {"this_property": ["Our DFT code, r²SCAN+rVV10 single point with density of states (6 atoms, 7×7×7 k-mesh, 16×16×16 k-mesh for the density of states): 18 s on 16 vCPUs (AMD EPYC)."]}}